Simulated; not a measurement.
{"formula": "KBeGaCl4", "space_group": "P2_1/m", "property": "effective masses", "method": {"name": "r²SCAN+rVV10 without spin–orbit coupling or phonons, as the bare bands' conductivity masses, averaged over each edge's carriers at 300 K", "program": "The DFT code and BoltzTraP2 26.3.1", "known_error": "In our tests against HSE06 with spin–orbit coupling, r²SCAN's mean masses were 8% off for the electrons of 12 semiconductors and 13% off for the holes of nine, which were mostly too light."}, "notes": ["A carrier's mass is the harmonic mean over directions.", "The distance to the next band is the least at one k-point, among the states within 0.1 eV of the edge.", "Spin–orbit coupling splits a degenerate valence top, and can make the holes' density-of-states mass lighter.", "Coordinates of k are in the reciprocal axes of the conventional cell.", "The remaining notes are on the crystal's structure and ground state.", "The gap of a halide in r²SCAN+rVV10 is typically 25 to 35% too narrow, by our tests."], "structure": {"cell": {"a": 6.352, "b": 6.608, "c": 8.642, "beta": 108.43}, "sites": [["K", "2e", 0.2078, 0.25, 0.0259], ["Be", "2e", 0.8164, 0.25, 0.2281], ["Ga", "2e", 0.2858, 0.25, 0.5584], ["Cl", "2e", 0.5904, 0.25, 0.3463], ["Cl", "2e", 0.6783, 0.25, 0.982], ["Cl", "4f", -0.0227, 0.5074, 0.7055]], "relaxed_in": "r²SCAN+rVV10", "starting_structure": "a calculated one from the Alexandria database"}, "values": {"electron_mass_mₑ": 1.7, "electron_masses_by_direction_mₑ": {"along b": 1.0, "at 6° from the normal to the bc plane": 2.1, "at 6° from c": 3.2}, "electron_density_of_states_mass_mₑ": 1.7, "effective_density_of_conduction_states_at_300_K_per_cm3": 5.7e+19, "conduction_bottom_at": "zone-boundary point k = (0, 0, 0.5)", "distance_to_the_next_conduction_band_eV": 0.17, "hole_mass_mₑ": 2.2, "hole_masses_by_direction_mₑ": {"along b": 1.1, "along [101]": 2.5, "at 20° from [10−1]": 19}, "hole_density_of_states_mass_mₑ": 5.5, "effective_density_of_valence_states_at_300_K_per_cm3": 3.3e+20, "valence_top_at": "zone-boundary point k = (0, 0.5, 0.5)", "distance_to_the_next_valence_band_eV": 0.0}, "ground_state": {"method": "r²SCAN+rVV10", "program": "dft", "energy_above_hull_meV_per_atom": 65, "magnetic_order": "none"}, "notes_on_the_results": {"notes": ["Two bands meet at the valence top, to within 5 meV."]}, "run_times": {"this_property": ["r²SCAN+rVV10 single point with band energies, 6 runs (14 atoms, 30 k-points): from 5 s (bands at 53 k-points) to 24 s (bands at 255 k-points) on 16 vCPUs, summing to 93 s.", "r²SCAN+rVV10 single point with band energies (14 atoms, 30 k-points, bands at 1 k-point): 9 s on 4 vCPUs (Intel Xeon).", "BoltzTraP2, band interpolation and Boltzmann transport (14 atoms, 4 bands, 802 irreducible k-points): 23 s on 4 vCPUs (Intel Xeon).", "Together these used 27 vCPU-minutes."]}}